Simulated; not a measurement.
{"formula": "InGeSbO6", "space_group": "P4_2nm", "property": "piezoelectric response", "method": {"name": "r²SCAN, from the Berry phases and stresses of strained cells, the Born charges and the vibrations at Γ, at 0 K", "program": "dft", "known_error": "In our tests of r²SCAN on three crystals like wurtzite, d₃₃ was 2 to 20% from the measured one, and a soft crystal's coefficients, or those whose electrons' and atoms' parts largely cancel, can be much further off."}, "notes": ["The coefficients are the independent ones of one domain, in Voigt's notation, with x along a and y in the plane of a and b. e is for a held strain, and d for a free crystal. Both change sign in the inverted crystal.", "The values leave out spin–orbit coupling.", "The remaining notes are on the crystal's structure and ground state.", "The gap of an oxide of Zn, Cd, In or tetravalent Sn in r²SCAN is often half the real one."], "caution": "Some of these results are doubtful; see the notes after them.", "values": {"largest_longitudinal_e_C_per_m2": 0.11, "largest_longitudinal_d_pC_per_N": 0.6, "largest_shear_d_pC_per_N": 1.4, "size_of_hydrostatic_d_pC_per_N": 0.1, "largest_longitudinal_g_mV_m_per_N": 5.0, "largest_thickness_coupling_k2_percent": 0.0, "largest_shear_thickness_coupling_k2_percent": 0.2, "largest_clamped_film_e31f_C_per_m2": 0.17, "largest_harvesting_figure_GPa": 0.26, "e_C_per_m2": {"e15": 0.13, "e31": 0.04, "e33": -0.04}, "d_pC_per_N": {"d15": 1.4, "d31": 0.2, "d33": -0.2}, "elastic_constants_GPa": {"C11": 271, "C12": 176, "C13": 148, "C33": 463, "C44": 96.8, "C66": 208}}, "structure": {"cell": {"a": 4.662, "c": 9.251}, "sites": [["In", "2a", 0, 0, 0], ["Ge", "2a", 0, 0, 0.332], ["Sb", "2a", 0, 0, 0.667], ["O", "4c", 0.1801, 0.1801, 0.4937], ["O", "4c", 0.1976, 0.1976, 0.1817], ["O", "4c", 0.2089, 0.2089, 0.8224]], "relaxed_in": "r²SCAN", "starting_structure": "a calculated one from the Alexandria database"}, "ground_state": {"method": "r²SCAN", "program": "dft", "energy_above_hull_meV_per_atom": 46, "magnetic_order": "none"}, "notes_on_the_results": {"notes": ["The longitudinal e is largest in size along any direction 57° from c, at +0.11 C/m². Of that, 0.00 comes from the electrons with the atoms held, and +0.11 from the atoms' shifts, to which the vibration at 285 cm⁻¹ (81% O and 17% Sb, by kinetic energy) gives +0.11.", "A plate's most nearly longitudinal thickness vibration has a coupling k² of under 0.1%, however the plate is cut. A shear thickness vibration's k² is up to 0.2%, with the normal along any direction normal to c. Its motion is along (x, y, z) = (0.00, 0.00, 1.00) if the normal lies along x, with an e of 0.13 C/m² in size and a stiffness at zero field of 96.8 GPa. The static permittivity along that normal is 13.7.", "In a film that its substrate holds in the plane, the transverse coefficient e₃₁,f, which is the charge on its faces for a stretch in the plane, is up to 0.17 C/m² in size, with the film's normal along any direction 62° from c. With that normal, e₃₁,f is −0.17 C/m² for a stretch along (x, y, z) = (−0.47, 0.00, 0.88) if the normal lies between x and z, against −0.03 for one across that. Of the −0.17, +0.01 comes from the electrons with the atoms held, and −0.18 from the atoms' shifts, to which the vibration at 285 cm⁻¹ (81% O and 17% Sb, by kinetic energy) gives −0.18. The harvesting figure e₃₁,f²/ε is up to 0.26 GPa, with the normal along any direction 61° from c, where the film's relative permittivity is 12.9.", "In size, the largest longitudinal d is 0.6 pC/N, along any direction 57° from c. The largest voltage coefficient g of a plate with electrodes on its faces, which is d over the free crystal's permittivity, both along its normal, is 5.0 mV m/N, along any direction 55° from c. The largest shear coefficient of any cut is 1.4 pC/N in size, with the field along any direction normal to c, and the shear in a plane that contains the field. The hydrostatic coefficient, which is the polarisation that an equal pressure on all sides gives, is 0.1 pC/N in size. For a field along the polar axis, in whichever sense gives the larger result, the least of the three principal strain coefficients is −0.2 pC/N. That is no further from zero than its error of 0.8 pC/N, so its sign isn't settled."]}, "run_times": {"this_property": ["r²SCAN DFPT Γ-point phonons, permittivity and Born charges with their ground state (18 atoms, 64 k-points, further k-points of its own for the field's response): 68 s on 16 vCPUs (Intel Xeon).", "r²SCAN single point with Berry-phase polarisation, 3 runs (18 atoms, 196 k-points): 33 to 58 s each on 4 vCPUs (Intel Xeon), summing to 2.2 min.", "r²SCAN single point with Berry-phase polarisation, 2 runs (18 atoms, 196 k-points): 8 to 17 s each on 16 vCPUs (AMD EPYC).", "Together these used 34 vCPU-minutes."]}}